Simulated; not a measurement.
{"formula": "SrZnSbF", "space_group": "P4/nmm", "property": "effective masses", "method": {"name": "r²SCAN without spin–orbit coupling or phonons, as the bare bands' conductivity masses, averaged over each edge's carriers at 300 K", "program": "The DFT code and BoltzTraP2 26.3.1"}, "notes": ["A carrier's mass is the harmonic mean over directions.", "The distance to the next band is the least at one k-point, among the states within 0.1 eV of the edge.", "Spin–orbit coupling on its heavy atoms can change the masses markedly.", "Spin–orbit coupling splits a degenerate valence top, and can make the holes' density-of-states mass lighter.", "Values are capped at 50 mₑ. A heavier mass is only rough, and the interpolation's noise can make it far too light.", "The remaining notes are on the crystal's structure and ground state.", "With spin–orbit coupling a gap in r²SCAN is usually too narrow, so it needn't be nearer the real one than the gap without."], "caution": "Some of these results are doubtful; see the notes after them.", "structure": {"origin_choice": 2, "cell": {"a": 4.295, "c": 9.472}, "sites": [["Sr", "2c", 0.25, 0.25, 0.3619], ["Zn", "2a", 0.75, 0.25, 0], ["Sb", "2c", 0.25, 0.25, 0.8228], ["F", "2b", 0.75, 0.25, 0.5]], "relaxed_in": "r²SCAN", "starting_structure": "a calculated one from the Materials Project"}, "values": {"electron_mass_mₑ": 0.19, "electron_masses_by_direction_mₑ": {"in the ab plane": 0.12, "along c": 7.4}, "electron_density_of_states_mass_mₑ": 0.4, "effective_density_of_conduction_states_at_300_K_per_cm3": 6.4e+18, "conduction_bottom_at": "Γ", "distance_to_the_next_conduction_band_eV": 1.45, "hole_mass_mₑ": 0.39, "hole_masses_by_direction_mₑ": {"in the ab plane": 0.26, "along c": "over 50"}, "hole_density_of_states_mass_mₑ": 3.8, "effective_density_of_valence_states_at_300_K_per_cm3": 1.9e+20, "valence_top_at": "Γ", "distance_to_the_next_valence_band_eV": 0.0}, "ground_state": {"method": "r²SCAN", "program": "dft", "energy_above_hull_meV_per_atom": 0, "magnetic_order": "none"}, "notes_on_the_results": {"notes": ["Holes, whose edge lies at Γ: 0.26 mₑ in the ab plane and 120 along c, with a harmonic mean of 0.39. Their density-of-states mass, with all bands and valleys, is 3.83 mₑ. Two bands meet at the edge.", "The gap of these bands, 0.17 eV, is well under HSE06's with spin–orbit coupling, 0.33, so a light band's mass is probably too light.", "The remaining notes are on the crystal's structure and ground state.", "In r²SCAN, a gap as narrow as this crystal's is often half the real one, or less."], "on_the_method": {"known_error": "Spin–orbit coupling takes much of this crystal's gap, so these masses can be far off, which our tests don't cover."}}, "run_times": {"this_property": ["r²SCAN single point with band energies, 3 runs (8 atoms, 128 k-points): from 6 s (bands at 1 k-point) to 13 s (bands at 115 k-points) on 4 vCPUs (AMD EPYC), summing to 26 s.", "r²SCAN single point with band energies, 4 runs (8 atoms, 128 k-points): from 6 s (bands at 246 k-points) to 8 s (bands at 320 k-points) on 16 vCPUs (AMD EPYC), summing to 28 s.", "BoltzTraP2, band interpolation and Boltzmann transport (8 atoms, 3 bands, 624 irreducible k-points): 20 s on 4 vCPUs (Intel Xeon).", "Together these used 11 vCPU-minutes."]}}